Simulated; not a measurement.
{"fragment": "CH2NCH", "formula": "C2H3N", "face": "β-Mo₂N(001)", "about": "Part of a network of reactions for the thermal atomic layer deposition of Mo2N on itself. The slab was cut from the crystal at rev-vdW-DF2's lattice (a = 4.244, c = 7.987 Å), and is 10.3 Å thick, with its lowest 67% of atoms held and Mo and N outermost. In rev-vdW-DF2 it had the lowest surface energy of 12 endings with the film's own formula, of 8 low-index faces that aren't polar, each in its smallest cell. In rev-vdW-DF2's tests of this slab with Cl, CO and an adatom, a finer k-mesh than the energies' moved an energy of adsorption by up to 0.03 eV (1.3%), a wider cell (where the site was the same) by 0.01 eV (0.4%), and more held layers by 0.01 eV (0.6%), where the percentages are of those energies' mean size. In rev-vdW-DF2 3.5% of the bulk crystal's phonon modes are imaginary, down to 125i cm⁻¹, so it may distort, though this slab didn't. By that functional's static energies this ending would take up more N wherever the film is stable, so a lone fragment here binds to a face that would probably be partly covered. Vibrations are taken on a rigid slab, so by the reduced mass the stretch of a bond to one of its N, other than H's, can be a quarter or more too low. The film is taken to be this form of the crystal, though it may grow in another, or be amorphous.", "method": "Plane-wave PAW DFT. rev-vdW-DF2 made the structures and vibrations, from starts that learned potentials proposed, and r²SCAN+rVV10, optB88-vdW and RPBE are single points on those structures. optB88-vdW is close kin to rev-vdW-DF2, so their agreement shows little, and RPBE has no dispersion, so it binds large fragments too weakly. A star marks what is adsorbed. Each fragment is alone in its cell on a clean face, where a film that grows is crowded and rough. Energies are electronic, with no zero-point energy unless they say so. The slab is Mo72N36, with its lowest 72 atoms held, in a cell of 1.08 nm² by 25 Å, with a dipole correction. Its k-mesh is 2×2 shifted for structures and 3×3 shifted for energies, which are extrapolated from a Gaussian smearing of 0.2 eV. Each energy had a search for lower electronic states. rev-vdW-DF2's also tested for a magnet, and the other methods have spin only where it found one. Free molecules and solids were relaxed in rev-vdW-DF2 too, in cells and meshes of their own, and each method has one cutoff for them and the slab. Atoms count as bonded within 1.22 times the sum of their covalent radii plus 0.1 Å, and hollows of different stacking aren't told apart. Wavenumbers are with the slab held still, so by the reduced mass the stretch of a bond to one of its atoms is too low, by up to about half where that atom is much the lighter.", "search": "The learned potential PET-MAD relaxed 112 starts, which were made by docking it at random sites. It then tried 64 changes to the lowest. Another learned potential relaxed 144 more starts. DFT relaxed 2 of the proposed structures.", "known_errors": ["Against 9 binding energies of H, O and small molecules on Ru, Rh and Ir, derived from measurements, the mean absolute error was 0.33 eV (29% of the mean size) in rev-vdW-DF2, 0.49 (43%) in r²SCAN+rVV10, 0.33 (29%) in optB88-vdW and 0.29 (25%) in RPBE. In rev-vdW-DF2, all of them were too strong. RPBE's error is mostly that of NH₃ and two alkanes, which it binds too weakly or not at all. In rev-vdW-DF2, 7 differences between them of over 0.2 eV (0.61 on average) were 25% off, and 100% had the right sign. So rev-vdW-DF2 missed our pass mark (0.2 eV and 25%, with differences under 50% off and 85% right in sign). Trends between faces are barely tested. No measured case had a halogen, a precursor or a large ligand, or was on Mo or a compound.", "A random 75 early fragments were searched again, about three times as hard and from another seed. In rev-vdW-DF2 that found a state over 0.1 eV lower (3% of a mean formation energy) in 6 of them, by at most 0.8 eV. The larger ones among them had had about 50 to 65 starts on PET-MAD, where later ones have 112."], "first_starts_that_became_something_else_on_PET-MAD": {"CH2NC* + H*": 1}, "formation_energy_eV": {"reaction": "2 CH4(g) + NH3(g) → CH2NCH* + 4 H2(g)", "rev-vdW-DF2": 1.25, "r²SCAN+rVV10": 1.53, "optB88-vdW": 1.25, "RPBE": 2.58, "range": "1.33 eV, 80% of their mean size (0.28 eV without RPBE)", "signs": "agree"}, "in_rev-vdW-DF2": {"bonded": "C to 2 Mo; N to 2 Mo; C to 1 Mo", "bonds_to_the_slab_Å": {"C1–Mo(s)": [2.1, 2.26], "N3–Mo(s)": [2.12, 2.29], "C4–Mo(s)": [2.22]}, "own_bonds_Å": {"C1–H2": 1.11, "C1–N3": 1.41, "N3–C4": 1.41, "C4–H5": 1.09, "C4–H6": 1.1}, "bader_charge_e": -1.09, "bader_charges_e": {"C1": -0.17, "H2": 0.03, "N3": -1.15, "C4": 0.15, "H5": 0.03, "H6": 0.03}, "work_function_eV": {"clean": 4.15, "with_it": 4.08}, "d_band_centre_of_the_bonded_atoms_when_clean_eV": -0.3, "largest_move_of_a_slab_atom_Å": 0.15, "wavenumbers_cm-1": "231 250 314 396 406 415 502 603 685 873 965 1091 1173 1195 1413 2841 2987 3088", "poses_and_their_eV_above_it_on_the_structures_mesh": [["C to 2 Mo; N to 2 Mo; C to 1 Mo", 0.0], ["C to 2 Mo; N to 2 Mo; C to 1 Mo", 0.1]], "structure_Å": "C1 0.00 0.00 1.19; H2 -0.54 0.37 2.09; N3 1.41 0.00 1.29; C4 2.08 1.05 1.94; H5 3.05 0.78 2.39; H6 1.44 1.69 2.56; Mo(s) -0.79 -1.28 -0.28; Mo(s) -0.76 1.58 -0.24; Mo(s) 2.14 1.55 -0.22; Mo(s) 2.10 -1.31 -0.22"}, "doubts": ["Some of these results are doubtful; see the notes after them."], "notes_on_the_results": {"doubts": ["It had the program's warning on its electronic state: density in vacuum."]}, "run_times": ["a search for a fragment's poses with the learned potential PET-MAD (114 atoms): 1,222 s on 16 vCPUs (Intel Xeon).", "relaxations with a learned potential, and not DFT (114 atoms): 10 s on one shared H100.", "rev-vdW-DF2 relaxation of a slab, 3 runs (108 to 114 atoms): 56 to 150 s each on 16 vCPUs (AMD EPYC).", "rev-vdW-DF2 single point on a slab, with a search for lower electronic states, 3 runs (108 to 114 atoms): 35 to 542 s each on 16 vCPUs (AMD EPYC, Intel Xeon).", "r²SCAN+rVV10 single point on a slab, with a search for lower electronic states, 2 runs (108 to 114 atoms): 291 to 332 s each on 16 vCPUs (AMD EPYC, Intel Xeon).", "optB88-vdW single point on a slab, with a search for lower electronic states, 2 runs (108 to 114 atoms): 113 to 247 s each on 16 vCPUs (Intel Xeon).", "RPBE single point on a slab, with a search for lower electronic states, 2 runs (108 to 114 atoms): 55 to 180 s each on 16 vCPUs (AMD EPYC, Intel Xeon).", "rev-vdW-DF2 force constants of an adsorbate by finite differences in the DFT code (114 atoms): 949 s on 16 vCPUs (AMD EPYC)."]}